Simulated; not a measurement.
{"formula": "Y3CuGa3Sn2", "space_group": "P-62m", "property": "Mössbauer parameters", "of": {"nucleus": "119Sn"}, "method": {"name": "r²SCAN", "program": "dft", "known_error": "In our tests its isomer shifts missed 27 measured ones by 0.12 mm/s on average, and its splittings were typically a quarter off, and too large for tin(II)."}, "notes": ["The parameters are for atoms at rest. Velocities are for the γ ray of 23.87 keV. The splitting has the sign of eQVzz, for the excited level's tabulated quadrupole moment Q of −132 mb (Stone, IAEA, INDC(NDS)-0833, 2021).", "The isomer shift is against CaSnO₃ or SnO₂, from the density at the nucleus by a straight line that is fitted to the measured shifts of 27 sites. How well it ranks similar crystals hasn't been tested.", "Spin–orbit coupling is left out, which can move the gradients at and beside Sn. In our tests it moved some heavy elements' by next to nothing, and Bi's in Bi₂Se₃ by over half."], "structure": {"cell": {"a": 7.325, "c": 4.233}, "sites": [["Y", "3f", 0.3789, 0, 0], ["Cu", "1a", 0, 0, 0], ["Ga", "3g", 0.7768, 0, 0.5], ["Sn", "2d", "1/3", "2/3", 0.5]], "relaxed_in": "r²SCAN", "starting_structure": "a calculated one from the Alexandria database"}, "values": {"sites": {"Sn": {"isomer_shift_mm_per_s": 1.88, "quadrupole_splitting_mm_per_s": 1.4, "Vzz_1e21_V_per_m2": -16.9, "asymmetry": 0, "Vzz_axis": "along c"}}}, "ground_state": {"method": "r²SCAN", "program": "dft", "energy_above_hull_meV_per_atom": 109, "magnetic_order": "none"}, "notes_on_the_results": {"notes": ["By Löwdin's projections, Sn's valence shell holds 1.27 s and 3.00 p electrons, of which the p orbital along the axis of Vzz holds 1.15 electrons, and the two across it 0.93 each on average. These counts move charge from anions to cations, so they compare only between sites with like neighbours, and to about 0.03 electron. In our tests such counts followed large changes of a gradient, but not always those of about 10%. In a few test crystals an s electron was worth about +3.6 mm/s of shift, and a p electron −0.4."]}, "run_times": {"this_property": ["r²SCAN single point with electric field gradients (9 atoms, 2,299 k-points): 19 s on 16 vCPUs (AMD EPYC).", "r²SCAN single point with electric field gradients (9 atoms, 1,215 k-points): 43 s on 4 vCPUs (AMD EPYC).", "r²SCAN single point (9 atoms, 588 k-points): 32 s on 4 vCPUs (AMD EPYC).", "Together these used 10 vCPU-minutes."]}}